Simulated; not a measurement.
{"formula": "CsH", "space_group": "Fm-3m", "property": "the elastic constants, and the bulk, shear and Young's moduli, in a hybrid", "method": {"name": "small strains in a hybrid, starting from the crystal as relaxed in PBE0", "program": "dft", "run_in": "PBE0", "as_run": ["The DFT code strained the relaxed crystal in PBE0. Its stresses are corrected for a coarse k-mesh by runs of r²SCAN."], "in_general": "The crystal is strained slightly along each independent direction, in the hybrid that relaxed it and its own magnetic order. Each cell's atoms are relaxed on a coarse k-mesh, and r²SCAN's change of stress on a fine one corrects for that, except in a magnetic or correlated insulator, or where a strain nearly closes r²SCAN's gap. The moduli are Hill's means at 0 K. The DFT code relaxes the crystal and each strained cell's atoms, and gives the stresses. Our own scripts combine them and fit the constants."}, "notes": ["The DFT code strained the relaxed crystal in PBE0. Its stresses are corrected for a coarse k-mesh by runs of r²SCAN."], "values": {"bulk_modulus_in_GPa": 10, "shear_modulus_in_GPa": 7, "Young's_modulus_in_GPa": 17}, "structure": {"cell": {"a": 6.397}, "sites": [["Cs", "4a", 0, 0, 0], ["H", "4b", 0.5, 0.5, 0.5]], "relaxed_in": "PBE0", "starting_structure": "a measured one from the Crystallography Open Database"}, "notes_on_the_results": {"notes": ["Elastic constants in GPa (atoms relaxed under strains of about 1%): C₁₁ = 22.6, C₁₂ = 3.1, C₄₄ = 5.7.", "A polycrystal, by Hill's mean: bulk modulus 9.6 GPa, shear modulus 7.1 GPa, Young's modulus 17.1 GPa, Poisson's ratio 0.20.", "Held at the hybrid's lattice and not its own, and with its atoms relaxed, r²SCAN gives a bulk modulus of 9.4 GPa and a shear modulus of 6.6 GPa."]}, "run_times": {"this_calculation": ["r²SCAN relaxation in a fixed cell for the elastic constants, 3 runs (2 atoms, 7×7×7 k-mesh, 1 step): 4 to 6 s each on 4 vCPUs (Intel Xeon), summing to 15 s.", "PBE0 relaxation in a fixed cell for the elastic constants, 2 runs (2 atoms, 4×4×4 k-mesh, 1 step): 3 s each on 16 vCPUs (AMD EPYC).", "r²SCAN single point for the elastic constants, 4 runs (2 atoms): from 2 s (4×4×4 k-mesh) to 3 s (7×7×7 k-mesh) on 4 vCPUs (Intel Xeon), summing to 11 s.", "Together these used 3.3 vCPU-minutes."]}}